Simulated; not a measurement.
{"formula": "CuTe", "space_group": "Pmmn", "property": "relaxed structure and ground state", "method": {"name": "SCAN", "program": "VASP 6.6.1", "in_general": "The crystal is relaxed with density functional theory in VASP, a plane-wave PAW code, using SCAN, a meta-GGA functional, with spin. DFT starts from a learned potential's guess (PET-MAD or PET-OMat) where that lies near the starting structure, and from the starting structure too where the guess goes far. A few collinear magnetic orders are tried wherever a moment survives, and the relaxation keeps the starting symmetry unless such an order lowers it. All this is at 0 K, for perfectly ordered crystals, without zero-point energy, spin–orbit coupling, a Hubbard U or long-range dispersion forces. VASP gives the energies, forces and stresses, and our own optimiser moves the atoms and the cell, with the stress corrected for the finite cutoff."}, "structure": {"origin_choice": 2, "cell": {"a": 3.214, "b": 3.942, "c": 7.321}, "sites": [["Cu", "2a", 0.25, 0.25, 0.0331], ["Te", "2b", 0.25, 0.75, 0.2589]], "relaxed_in": "SCAN", "starting_structure": "a measured one from the Crystallography Open Database", "before_relaxation": {"space_group": "Pmmn", "origin_choice": 2, "cell": {"a": 3.155, "b": 4.092, "c": 6.956}, "sites": [["Cu", "2a", 0.25, 0.25, 0.0473], ["Te", "2b", 0.25, 0.75, 0.2787]]}}, "values": {"volume_Å3_per_atom": 23.19, "density_g_per_cm3": 6.84, "formation_energy_eV_per_atom": -0.098, "band_gap_eV": 0.0, "magnetic_order": "none"}, "measured": ["Measured at an unlisted temperature: a = 3.155 Å, b = 4.092 Å and c = 6.956 Å (Pertlik, Mineralogy and Petrology 71, 149, 2001; COD 1526237). The relaxed volume is 3.3% larger. In the measured cell, the relaxed fractional coordinates put every atom within 0.14 Å of its measured place. One Cu atom's 4 nearest Te in the measured crystal lie at a mean of 2.68 Å, and in the relaxed one the same atoms lie at a mean of 2.62 Å. Either the calculation or the measurement may be at fault, since published coordinates are often much less sure than the cell."], "notes_on_the_results": {"notes": ["Relaxed CuTe: space group Pmmn, 4 atoms in the primitive cell, 23.19 Å³ per atom, 6.84 g/cm³", "Neighbours: Cu has 4 Te (2 at 2.57 and 2 at 2.67 Å) and 6 Cu (4 at 2.59 and 2 at 3.21 Å). Te has 4 Cu (2 at 2.57 and 2 at 2.67 Å).", "The strongest bonds, judged by their lengths, form layers, and the shortest contact between those is Te–Te at 4.35 Å.", "Formation energy: −0.098 eV per atom, from fcc Cu (space group Fm-3m) and trigonal Te (space group P3_121).", "Magnetism: no moments. No lower state came from starting with parallel spins.", "Band gap (SCAN): none, so it is a metal. The density of states at the Fermi level, averaged over about 0.1 eV, is 0.31 per eV per atom."]}, "run_times": {"this_calculation": ["VASP, SCAN single point, 3 runs (4 atoms, light settings): from 1.9 min (48 k-points, spin-polarised) to 4.0 min (252 k-points, spin-polarised) on 4 vCPUs (AMD EPYC), summing to 7.9 min.", "The learned potential PET-OMat, finite-difference Hessian to precondition DFT's relaxation, 2 runs (4 atoms): 7 to 10 s each on 4 vCPUs.", "VASP, SCAN relaxation, 2 runs (4 atoms): 8.1 min (210 k-points, 10 steps) and 13 min (1,188 k-points, 8 steps) on 16 vCPUs (Intel Xeon).", "VASP, SCAN single point with band energies (4 atoms, 480 k-points, bands at 240 k-points): 3.3 min on 16 vCPUs (AMD EPYC).", "Together these used 7.1 vCPU-hours."]}}